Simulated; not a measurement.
{"formula": "C8H16CuN2O5", "space_group": "Pmmn", "property": "electric field gradients and quadrupole couplings", "method": {"name": "r²SCAN+rVV10", "program": "dft", "known_error": "In our tests on 74 crystals, none a known magnet or with a U, 83 quadrupole couplings lay typically 10% from the measured ones, but small ones can be far off, and in four salts with nearly degenerate d orbitals Fe's Mössbauer splittings were mostly 1.6 to 3 times too large."}, "notes": ["The gradients are for atoms at rest. Vzz is the tensor's principal value of largest size. A coupling is the size of eQVzz/h, for the isotope's tabulated quadrupole moment Q (Stone, IAEA, INDC(NDS)-0833, 2021). A site's number counts its element's sites in the structure's order.", "The gradients are those of the magnetic state, whose order, uneven filling of the orbitals or slight distortion can give a site a gradient or an asymmetry that the structure's symmetry forbids. Where it makes a site's atoms differ, the largest is given. An NQR line leaves out the hyperfine field of that order, which would split it.", "Our tests had no ²H, and no ¹⁴N in a molecule. Where water or a CH₃, NH₃ or NH₄ group turns, a measured coupling is an average, and can be far smaller.", "The remaining notes are on the crystal's structure and ground state.", "r²SCAN binds monovalent Cu in oxides too weakly against divalent Cu and the metal, by about 0.1 eV for each Cu atom in our test against measurement. So it makes Cu₂O unstable against CuO and Cu, though the real one is stable.", "Without a U, the gap in r²SCAN+rVV10 of a compound with moments on an open d shell can be several times too narrow.", "r²SCAN+rVV10 can choose the wrong magnetic order, or give one to a crystal that really has none."], "caution": "Some of these results are doubtful; see the notes after them.", "values": {"sites": {"N": {"Vzz_1e21_V_per_m2": -6.34, "asymmetry": 0.1, "isotope": "14N", "quadrupole_coupling_size_MHz": 3.14, "highest_NQR_line_MHz": 2.43}, "H1": {"Vzz_1e21_V_per_m2": 3.31, "asymmetry": 0.13, "isotope": "2H", "quadrupole_coupling_size_MHz": 0.228, "highest_NQR_line_MHz": 0.179}, "H2": {"Vzz_1e21_V_per_m2": 2.57, "asymmetry": 0.05, "isotope": "2H", "quadrupole_coupling_size_MHz": 0.178, "highest_NQR_line_MHz": 0.135}, "H3": {"Vzz_1e21_V_per_m2": 2.73, "asymmetry": 0.05, "isotope": "2H", "quadrupole_coupling_size_MHz": 0.188, "highest_NQR_line_MHz": 0.144}, "H4": {"Vzz_1e21_V_per_m2": 2.74, "asymmetry": 0.06, "isotope": "2H", "quadrupole_coupling_size_MHz": 0.19, "highest_NQR_line_MHz": 0.145}, "H5": {"Vzz_1e21_V_per_m2": 2.68, "asymmetry": 0.06, "isotope": "2H", "quadrupole_coupling_size_MHz": 0.185, "highest_NQR_line_MHz": 0.142}, "Cu": {"Vzz_1e21_V_per_m2": -12.5, "asymmetry": 0.95, "Vzz_axis": "along c", "isotope": "63Cu", "quadrupole_coupling_size_MHz": 66.6, "highest_NQR_line_MHz": 37.9}, "C1": {"Vzz_1e21_V_per_m2": 3.77, "asymmetry": 0.44}, "C2": {"Vzz_1e21_V_per_m2": 2.6, "asymmetry": 0.54}, "C3": {"Vzz_1e21_V_per_m2": 3.0, "asymmetry": 0.53}, "O1": {"Vzz_1e21_V_per_m2": -13.7, "asymmetry": 0.65, "isotope": "17O", "quadrupole_coupling_size_MHz": 8.46, "highest_NQR_line_MHz": 2.37}, "O2": {"Vzz_1e21_V_per_m2": -13.1, "asymmetry": 0.34, "isotope": "17O", "quadrupole_coupling_size_MHz": 8.1, "highest_NQR_line_MHz": 2.38}, "O3": {"Vzz_1e21_V_per_m2": 10.4, "asymmetry": 0.96, "isotope": "17O", "quadrupole_coupling_size_MHz": 6.42, "highest_NQR_line_MHz": 1.71}}}, "structure": {"origin_choice": 2, "cell": {"a": 6.731, "b": 11.787, "c": 6.244}, "sites": [["N", "4f", 0.5583, 0.25, 0.1601], ["H", "4e", 0.25, 0.1833, 0.7184], ["H", "4e", 0.25, 0.5644, 0.3576], ["H", "8g", 0.0731, 0.6497, 0.1134], ["H", "8g", 0.0807, 0.5732, 0.8707], ["H", "8g", 0.0749, 0.6751, 0.5381], ["Cu", "2a", 0.25, 0.25, 0.1666], ["C", "4e", 0.25, 0.0282, 0.3859], ["C", "4f", 0.6348, 0.25, 0.3821], ["C", "8g", 0.1353, 0.6483, 0.9523], ["O", "2a", 0.25, 0.25, 0.8126], ["O", "4e", 0.25, 0.0613, 0.5744], ["O", "4e", 0.25, 0.0855, 0.2143]], "relaxed_in": "r²SCAN+rVV10", "starting_structure": "a measured one from the Crystallography Open Database"}, "ground_state": {"method": "r²SCAN+rVV10", "program": "dft", "energy_above_hull_meV_per_atom": 181, "magnetic_order": "antiferromagnetic"}, "notes_on_the_results": {"notes": ["By Löwdin's projections, Cu's d orbitals hold 9.35 electrons, and dxy + dx²−y² − (dxz + dyz)/2 − dz² is −0.54, with z along the axis of Vzz. These counts move charge from anions to cations, so they compare only between sites with like neighbours, and to about 0.03 electron. A positive imbalance makes Vzz more positive, but uneven p orbitals, which aren't counted, often outweigh it.", "Where the asymmetry is near 1, Vzz's sign and axis say little.", "The remaining notes are on the crystal's structure and ground state.", "Its volume ends 6% smaller than in the measured structure from which it began. The calculation leaves out thermal and zero-point expansion."]}, "run_times": {"this_property": ["r²SCAN+rVV10 single point with electric field gradients (128 atoms, 48 k-points, spin-polarised): 4.0 min on 16 vCPUs (AMD EPYC).", "r²SCAN+rVV10 single point (128 atoms, 48 k-points, spin-polarised): 5.0 min on 16 vCPUs (AMD EPYC).", "Together these used 2.4 vCPU-hours."]}}